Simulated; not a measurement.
{"formula": "CuMg2WO6", "space_group": "P2_1/c", "property": "relaxed structure and formation energy", "method": {"name": "r²SCAN", "program": "dft", "known_error": "On oxides and halides in our tests, it missed measured formation enthalpies by 0.07 eV per atom and volumes by 1% on average. Its competing phases and elements may have used any of our builds. Put on one zero, their energies agreed within 0.13 meV per atom in nine of ten, but about one magnetic run in fifty ended in another state."}, "notes": ["A learned potential took the relaxation's first steps, and DFT finished it. No distortion of lower symmetry was looked for, except any that an order of spins or orbitals brings, so the crystal may be unstable against one.", "The values with spin–orbit coupling rest on a further run, with no atom moved and the spins started along c. All the others leave it out.", "The hull is built from a list of measured and predicted phases of these elements, in the same method. Most of those were relaxed by a learned potential and then loosely by DFT, which in a few left the potential's cell as it was.", "In our tests the cohesive energies of 22 transition metals missed by 0.4 eV per atom on average, and a compound carries its elements' errors in proportion.", "A label such as O1 counts that element's sites, in the structure's order.", "The formation energy is relative to fcc Cu, hcp Mg, bcc W and O₂ molecules.", "The relaxed crystal is itself among the listed phases, one from the Materials Project.", "Its gap is called direct or indirect in the zone of the magnetic cell, which is twice as large as the crystal's primitive cell and folds its bands.", "r²SCAN can choose the wrong magnetic order, or give one to a crystal that really has none."], "caution": "Some of these results are doubtful; see the notes after them.", "structure": {"cell": {"a": 4.986, "b": 5.105, "c": 9.578, "beta": 119.97}, "sites": [["Cu", "2a", 0, 0, 0], ["Mg", "4e", 0.2029, 0.0407, 0.7198], ["W", "2d", 0.5, 0, 0.5], ["O", "4e", 0.1464, 0.1923, 0.4634], ["O", "4e", 0.205, 0.7107, 0.3884], ["O", "4e", 0.449, 0.1223, 0.3014]], "relaxed_in": "r²SCAN", "before_relaxation": {"source": "a calculated one from the Materials Project", "space_group": "P2_1/c", "cell": {"a": 5.001, "b": 5.176, "c": 9.811, "beta": 119.64}, "sites": [["Cu", "2a", 0, 0, 0], ["Mg", "4e", 0.2056, 0.052, 0.7322], ["W", "2d", 0.5, 0, 0.5], ["O", "4e", 0.1387, 0.2009, 0.4477], ["O", "4e", 0.2008, 0.7103, 0.3911], ["O", "4e", 0.4615, 0.1074, 0.3028]]}}, "values": {"formation_energy_eV_per_atom": -2.251, "energy_above_hull_meV_per_atom": 90, "cohesive_energy_eV_per_atom": 5.48, "band_gap_eV": 1.49, "gap_is_direct": false, "least_direct_gap_eV": 1.54, "density_g_per_cm3": 6.16, "volume_Å3_per_atom": 10.56, "magnetic_order": "antiferromagnetic", "kind_of_order_is_decided_in_this_method": true, "net_moment_μB_per_formula_unit": 0.0, "formation_energy_with_spin_orbit_eV_per_atom": -2.246, "band_gap_with_spin_orbit_eV": 1.48, "dimensions_of_bonding": 3, "is_polar": false, "nearest_neighbours_Å": {"Cu–O": 1.84, "W–O": 1.89, "Mg–O": 2.02}, "neighbours": {"Cu": "6 O (2 at 1.84, 2 at 2.11 and 2 at 2.70 Å, the nearest two 180° apart) [2 more O at 3.11 Å]", "Mg": "6 O (5 at 2.02 to 2.17 and 1 at 2.45 Å) [MgO₆ octahedron, uneven bonds, angles 73 to 117°; 1 more O at 2.84 Å]", "W": "6 O (4 at 1.89 and 2 at 1.98 Å) [WO₆ octahedron, angles 85 to 95°]", "O1": "1 Cu at 1.84 Å, 1 W at 1.89 Å and 2 Mg at 2.12 and 2.45 Å", "O2": "1 W at 1.98 Å, 2 Mg at 2.06 and 2.17 Å and 1 Cu at 2.11 Å", "O3": "1 W at 1.89 Å, 2 Mg at 2.02 and 2.03 Å and 1 Cu at 2.70 Å"}, "shortest_distances_of_other_pairs_Å": {"Cu–Mg": 2.97, "Mg–W": 3.06, "Mg–Mg": 3.48, "Cu–W": 3.57}, "lowest_mixture_of_other_formulas": [{"formula": "MgWO4", "space_group": "P2/c", "share_of_atoms": 0.6, "formation_energy_eV_per_atom": -2.655, "structure_is_from": "the Materials Project"}, {"formula": "CuO", "space_group": "C2/c", "share_of_atoms": 0.2, "formation_energy_eV_per_atom": -0.771, "structure_is_from": "the Materials Project"}, {"formula": "MgO", "space_group": "Fm-3m", "share_of_atoms": 0.2, "formation_energy_eV_per_atom": -2.973, "structure_is_from": "the Materials Project"}], "energy_above_that_mixture_meV_per_atom": 90}, "notes_on_the_results": {"notes": ["Through its 6 O, Cu shares faces with 2 Mg, and corners with 6 Mg and 6 W. Through its 6 O, Mg shares a face with 1 Cu, edges with 1 Mg and 2 W, and corners with 3 Cu, 4 Mg (Mg–O–Mg 111 to 134°) and 2 W. Through its 6 O, W shares edges with 4 Mg, and corners with 6 Cu and 4 Mg.", "Another structure of this formula, one from the Materials Project in space group P1, lies 3 meV per atom above the crystal, which counts as a tie, and its volume is about 4% larger.", "Without a U, the gap in r²SCAN of a compound with moments on an open d shell can be several times too narrow."]}, "run_times": {"relaxation_and_ground_state": ["The learned potential PET-MAD, first guess at the structure, which DFT may not use (20 atoms): 19 s on 4 vCPUs (AMD EPYC).", "r²SCAN single point, 2 runs (20 atoms): 10 s (90 k-points, light settings) and 18 s (48 k-points, spin-polarised) on 4 vCPUs (AMD EPYC).", "r²SCAN single point, 15 runs (spin-polarised): from 7 s (20 atoms, 96 k-points, light settings) to 38 s (40 atoms, 96 k-points) on 16 vCPUs (AMD EPYC), summing to 4.5 min.", "r²SCAN relaxation (20 atoms, 90 k-points, spin-polarised, 7 steps): 18 s on 16 vCPUs (AMD EPYC).", "r²SCAN single point with band energies, 6 runs (40 atoms, spin-polarised): from 19 s (16 k-points, bands at 13 k-points) to 63 s (96 k-points, bands at 77 k-points) on 16 vCPUs (AMD EPYC), summing to 4.4 min.", "r²SCAN+SOC single point with band energies (40 atoms, 16 k-points, bands at 13 k-points): 44 s on 16 vCPUs (AMD EPYC).", "Together these used 2.7 vCPU-hours."]}}